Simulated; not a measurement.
{"formula": "ScB2", "space_group": "P6/mmm", "property": "Raman spectrum", "method": {"name": "harmonic modes at Γ, from force constants by perturbation theory in r²SCAN", "program": "The DFT code, with our own scripts for the modes and their symmetries", "known_error": "In our tests on 8 metals, half of 23 measured Raman lines were met within 2.1%, but three were 13 to 15% off."}, "notes": ["The lines' areas aren't calculated.", "The k-points can move a metal's low modes far: in our tests a denser mesh raised one by half in one metal, and made a large imaginary one real in another."], "caution": "Some of these results are doubtful; see the notes after them.", "values": {"lines_allowed_by_symmetry": 1, "strongest_line_cm-1": 759, "strongest_line_percent_of_area": null, "strongest_line_efficiency_1e-9_per_cm_per_sr": null, "total_efficiency_1e-9_per_cm_per_sr": null, "lines": [{"frequency_cm-1": 759, "symmetry": "E2g", "kinetic_energy_and_motion": "B 100%; stretches B–B"}], "optical_modes_by_where_symmetry_allows_them": {"Raman": "E2g", "infrared": "A2u + E1u", "neither Raman nor infrared": "B1g"}}, "structure": {"cell": {"a": 3.142, "c": 3.526}, "sites": [["Sc", "1a", 0, 0, 0], ["B", "2d", "1/3", "2/3", 0.5]], "relaxed_in": "r²SCAN", "starting_structure": "a measured one from the Crystallography Open Database"}, "ground_state": {"method": "r²SCAN", "program": "dft", "energy_above_hull_meV_per_atom": 0, "magnetic_order": "none"}, "notes_on_the_results": {"notes": ["In r²SCAN the crystal has no gap, so any laser would be in resonance.", "A separate calculation of its harmonic spectrum, by frozen waves, found no imaginary mode at its own wavevectors."]}, "run_times": {"this_property": ["r²SCAN DFPT Γ-point phonons with their ground state (3 atoms, 8,379 k-points): 31 s on 16 vCPUs (AMD EPYC)."]}}